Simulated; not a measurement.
{"formula": "Cs2UI2Cl4", "space_group": "I4/mmm", "property": "refractive index and optical absorption", "method": {"name": "r²SCAN+U by independent particles, moved to HSE06's gap, without excitons, local fields, phonons or spin–orbit coupling", "program": "dft", "known_error": "We have no test on magnets, and in our tests on 54 other crystals with direct gaps over 1.2 eV, it missed the refractive index measured below the gap by 3% on average."}, "notes": ["Spin–orbit coupling, which is left out, splits a partly filled f shell, and may change the gap and this spectrum markedly.", "The onsets share the error of HSE06's gap. We have no test on such magnets, and in our tests on four magnetic dioxides of actinides HSE06 missed the measured gap by 0.3 eV on average.", "The remaining notes are on the crystal's structure and ground state.", "The ground state's moments on uranium are the spins alone, without the orbital moments that spin–orbit coupling brings. The real moments on uranium, and their order, may be quite different, or they may vanish.", "In our tests on UO₂, CeO₂ and CeF₃, the gap in r²SCAN+U was about 1 to 3 eV too narrow (against the measured gaps in Chen and Kaltsoyannis, J. Phys. Chem. C 126, 11426, 2022; Lukens et al., Chemical Science, 2023; and Itoh et al., Journal of Luminescence, 2009).", "With spin–orbit coupling a gap in r²SCAN+U is usually too narrow, so it needn't be nearer the real one than the gap without.", "r²SCAN+U can choose the wrong magnetic order, or give one to a crystal that really has none."], "caution": "The crystal's structure or ground state is in some doubt; see the notes after the results.", "values": {"refractive_index_at_long_wavelengths": 1.75, "electronic_permittivity": 3.07, "refractive_index_at_589_nm": 1.79, "refractive_index_at_589_nm_by_polarisation": {"across c": 1.77, "along c": 1.83}, "birefringence_at_long_wavelengths": 0.045, "birefringence_at_589_nm": 0.055, "abbe_number": 27, "onset_of_direct_absorption_at_1_per_μm_eV": 3.13, "onset_above_band_gap_eV": 0.06, "onset_of_direct_absorption_at_10_per_μm_eV": 5.1, "direct_absorption_at_589_nm_per_μm": 0, "efficiency_of_an_ideal_solar_cell_0.5_μm_thick_by_direct_absorption_percent": 1.3}, "structure": {"cell": {"a": 7.993, "c": 11.275}, "sites": [["Cs", "4d", 0, 0.5, 0.25], ["U", "2a", 0, 0, 0], ["I", "4e", 0, 0, 0.2714], ["Cl", "8h", 0.2308, 0.2308, 0]], "relaxed_in": "r²SCAN+U (U = 1 eV on uranium)", "starting_structure": "a calculated one from the Alexandria database"}, "ground_state": {"method": "r²SCAN+U", "program": "dft", "energy_above_hull_meV_per_atom": 8, "magnetic_order": "ferromagnetic", "kind_of_order_is_decided_in_this_method": false}, "notes_on_the_results": {"notes": ["Every transition is moved up by 1.33 eV, which makes the least direct gap 3.09 eV, as in HSE06. That is also its band gap, to within 0.02 eV.", "The transition across r²SCAN+U's least direct gap, at Γ, is forbidden or nearly so: its Kane energy 2|p|²/m is under 0.01 eV. The first transition at that point whose mean Kane energy is 1 eV or more lies 2.11 eV higher.", "The polarisations' onsets lie close together: their spread, from where one reaches 1 per μm to where all do, is 0.01 eV.", "Up to 10 eV, the mean ε₂, smoothed by 0.1 eV, has 5 peaks, of which the lowest in energy and the most prominent are 0.19 at 3.7 eV, 0.51 at 4.3 eV, 2.4 at 7.0 eV and 4.8 at 8.5 eV.", "Sunlight (AM1.5G) offers 1.5 mA/cm² above the band gap of 3.08 eV, of which a film 500 nm thick on a mirror, with no reflection at its front, absorbs 0.5. With only the radiative loss of a perfect absorber with that gap, a film's efficiency would be 1.3%.", "In a magnet one shift for all transitions is crude, and those within an ion's own shell, which colour many such crystals, are missing. With uranium, spin–orbit coupling could lower the edge by anything from almost nothing to about 1.2 eV, and no value from this spectrum is corrected for that. If p, d or f levels of uranium and I form a band edge, spin–orbit coupling mixes them, which can brighten a weak or forbidden transition, though not one that parity forbids. r²SCAN+U misplaces the f levels of uranium, so the transitions from or to them are unreliable.", "The remaining notes are on the crystal's structure and ground state.", "The magnetic order is undecided, since the lowest states are too close to rank with confidence. The spins lie 8.0 Å or more apart and hardly couple, so they would be paramagnetic at all but the lowest temperatures."]}, "run_times": {"this_property": ["HSE06 single point with band energies, 2 runs (9 atoms, 3×3×3 k-mesh, bands at 4 k-points, spin-polarised): 85 s to 2.9 min each on 16 vCPUs (AMD EPYC).", "PBEsol+U single point, 6 runs (9 atoms, 2×2×2 k-mesh, spin-polarised): 4 s to 1.7 min each on 4 vCPUs, summing to 6.0 min.", "PBEsol+U search for the lowest filling of the orbitals (9 atoms, 2×2×2 k-mesh, spin-polarised, light settings): 5.1 min on 4 vCPUs (Intel Xeon).", "r²SCAN+U single point with independent-particle optics, 2 runs (9 atoms, 128 k-points, spin-polarised): 96 s (1 k-point for the optics, 32 empty bands) and 16 min (73 empty bands, k·p interpolation between the k-points) on 4 vCPUs (Intel Xeon).", "Together these used 3.1 vCPU-hours."]}}